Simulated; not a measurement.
{"series": "A molecule parts over two of the surface's atoms (the proton's relay: none; the surface: hydroxylated bixbyite Y₂O₃(111), with 3.1 bridging OH per nm²; the atoms to which its halves are drawn: Y and O)", "what_changes": "the etchant", "about": "These values are gathered from the members' own records, and the series may have further members that aren't given here. A pair of members is compared in the methods that have both. The methods disagree on it if two put it in opposite orders, each by more than any stated margin, and it's otherwise too close to tell if one is within that margin. Signs are counted likewise. A percentage is null where the mean size is within the margin. Agreement between methods doesn't show that they're right.", "quantities": [{"quantity": "the largest rise on the whole way from the reactants to the products, any desorption included, in eV", "methods_and_checks": ["Plane-wave PAW DFT on slabs in the DFT code, with no zero-point terms. A learned potential proposed the structures, r²SCAN+rVV10 converged them, and any other method is a single point on those. This sort of step hasn't been checked against measurements. Where 17 saddles from the same search were set against experiments, mostly for small molecules on silicon and metals, r²SCAN+rVV10's energy from the gas was off by 0.38 eV on average (70% of their mean size), and too low in 16. RPBE has no dispersion term, so can put a state that dispersion binds, as it does a large adsorbed molecule, far too high. The methods' agreement is therefore also counted without it."], "members": [{"member": "HBr", "note": "No saddle was found.", "r²SCAN+rVV10": 0.0}, {"member": "HCl", "note": "No saddle was found.", "r²SCAN+rVV10": 0.0}, {"member": "HF", "note": "No saddle was found.", "r²SCAN+rVV10": 0.0}]}, {"quantity": "the reaction energy, in eV", "methods_and_checks": ["Plane-wave PAW DFT on slabs in the DFT code, with no zero-point terms. A learned potential proposed the structures, r²SCAN+rVV10 converged them, and any other method is a single point on those. This sort of step hasn't been checked against measurements. Where 17 saddles from the same search were set against experiments, mostly for small molecules on silicon and metals, r²SCAN+rVV10's energy from the gas was off by 0.38 eV on average (70% of their mean size), and too low in 16. RPBE has no dispersion term, so can put a state that dispersion binds, as it does a large adsorbed molecule, far too high. The methods' agreement is therefore also counted without it."], "members": [{"member": "HBr", "note": "Its path ends as Br (on 1 Y) + H (on 1 O). It's to the lowest product found, which is at another bond or site than the path. The path's own is -2.43 eV in r²SCAN+rVV10. The lowest product found is Br (on 3 Y) + H (on 1 O). ", "r²SCAN+rVV10": -3.07, "HSE06-D3(BJ)": -3.18, "rev-vdW-DF2": -2.73, "RPBE": -2.22, "ωB97M-V": -3.14}, {"member": "HCl", "note": "Its path ends as Cl (on 1 Y) + H (on 1 O). It's to the lowest product found, which is at another bond or site than the path. The path's own is -2.28 eV in r²SCAN+rVV10. The lowest product found is Cl (on 3 Y) + H (on 1 O). ", "r²SCAN+rVV10": -2.88, "HSE06-D3(BJ)": -2.93, "rev-vdW-DF2": -2.59, "RPBE": -2.11, "ωB97M-V": -2.95}, {"member": "HF", "note": "Its path ends as F (on 1 Y) + H (on 1 O). It's to the lowest product found, which is at another bond or site than the path. The path's own is -1.98 eV in r²SCAN+rVV10. The lowest product found is F (on 3 Y) + H (on 1 O). ", "r²SCAN+rVV10": -2.37, "HSE06-D3(BJ)": -2.28, "rev-vdW-DF2": -2.14, "RPBE": -1.8, "ωB97M-V": -2.38}], "agreement": {"margin": 0.03, "all methods but RPBE": {"on_each_member's_sign": {"agree": 3, "disagree": 0}, "on_each_pair's_order": {"agree": 3, "disagree": 0}}, "all methods": {"on_each_member's_sign": {"agree": 3, "disagree": 0}, "on_each_pair's_order": {"agree": 3, "disagree": 0}}, "HSE06-D3(BJ) against r²SCAN+rVV10": {"on_each_member's_sign": {"agree": 3, "disagree": 0}, "on_each_pair's_order": {"agree": 3, "disagree": 0}, "mean_difference": -0.0233, "mean_absolute_difference_as_percent_of_the_mean_size": 3.0, "mean_absolute_difference_in_changes_between_members_as_percent_of_their_mean_size": 28.6}, "rev-vdW-DF2 against r²SCAN+rVV10": {"on_each_member's_sign": {"agree": 3, "disagree": 0}, "on_each_pair's_order": {"agree": 3, "disagree": 0}, "mean_difference": 0.287, "mean_absolute_difference_as_percent_of_the_mean_size": 10.3, "mean_absolute_difference_in_changes_between_members_as_percent_of_their_mean_size": 15.7}, "ωB97M-V against r²SCAN+rVV10": {"on_each_member's_sign": {"agree": 3, "disagree": 0}, "on_each_pair's_order": {"agree": 3, "disagree": 0}, "mean_difference": -0.05, "mean_absolute_difference_as_percent_of_the_mean_size": 1.8, "mean_absolute_difference_in_changes_between_members_as_percent_of_their_mean_size": 8.6}, "RPBE against r²SCAN+rVV10": {"on_each_member's_sign": {"agree": 3, "disagree": 0}, "on_each_pair's_order": {"agree": 3, "disagree": 0}, "mean_difference": 0.73, "mean_absolute_difference_as_percent_of_the_mean_size": 26.3, "mean_absolute_difference_in_changes_between_members_as_percent_of_their_mean_size": 40.0}}}]}